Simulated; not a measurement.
{"formula": "CaAgSn3", "space_group": "Cmmm", "property": "plasma frequency and Fermi velocity", "method": {"name": "r²SCAN", "program": "The DFT code and BoltzTraP2 26.3.1", "known_error": "In our tests on 28 metals, its plasma frequencies missed the measured ones by 13% in the median and were mostly too high, most of all in the magnets Fe and FeSn, at 1.7 and 2.6 times the measured."}, "notes": ["BoltzTraP2 interpolated the bands from 2415 irreducible k-points. The sums over the Fermi surface are at 300 K, without spin–orbit coupling. The plasma frequency is Drude's, unscreened. All electrons are taken to have one mean free path λ, which isn't calculated. Correlations that make electrons heavier are left out.", "The remaining notes are on the crystal's structure and ground state.", "r²SCAN puts grey tin, the reference for Sn, about 0.1 eV per atom too far below white tin, the metal (against the real difference in Mehl et al., arXiv:2010.07168). So a metal's formation energy can be about 0.1 eV too high for each Sn atom, as our fit to measured intermetallics also finds, with a wide scatter. That changes its energy above the hull only where elemental Sn is a competing phase."], "structure": {"cell": {"a": 4.631, "b": 25.432, "c": 4.612}, "sites": [["Ca", "4i", 0, 0.1695, 0], ["Ag", "4j", 0, 0.3839, 0.5], ["Sn", "4i", 0, 0.4439, 0], ["Sn", "4j", 0, 0.0565, 0.5], ["Sn", "4j", 0, 0.2807, 0.5]], "relaxed_in": "r²SCAN", "starting_structure": "a calculated one from the Alexandria database"}, "values": {"plasma_frequency_eV": 4.5, "rms_fermi_velocity_1e5_m_per_s": 8.27, "resistivity_times_mean_free_path_1e-16_ohm_m2": 21.3, "lowest_plasma_frequency_eV": 2.66, "highest_plasma_frequency_eV": 5.33, "resistivity_times_mean_free_path_along_best_axis_1e-16_ohm_m2": 15.8, "resistivity_times_mean_free_path_along_worst_axis_1e-16_ohm_m2": 51.4}, "ground_state": {"method": "r²SCAN", "program": "dft", "energy_above_hull_meV_per_atom": 101, "magnetic_order": "none"}, "notes_on_the_results": {"notes": ["The plasma frequency is 5.33 eV along a, 5.04 along c and 2.66 along b, with a root mean square of 4.50. On their own k-mesh, these sums have 0.31 states per eV and atom at the Fermi level.", "The resistivity times λ is 15.8 × 10⁻¹⁶ Ω m² along a, 17.1 along c and 51.4 along b, with a harmonic mean of 21.3."]}, "run_times": {"this_property": ["r²SCAN single point with band energies, 10 runs (10 atoms, 243 k-points): from 10 s (bands at 68 k-points) to 53 s (bands at 1,207 k-points) on 16 vCPUs (Intel Xeon), summing to 4.6 min.", "BoltzTraP2, band interpolation and Boltzmann transport, 5 runs (10 atoms): from 4 s (6 bands, 68 irreducible k-points) to 31 s (7 bands, 2,415 irreducible k-points) on 4 vCPUs (AMD EPYC), summing to 52 s.", "Together these used 77 vCPU-minutes."]}}